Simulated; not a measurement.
{"formula": "ZrRu3C", "space_group": "Pm-3m", "property": "plasma frequency and Fermi velocity", "method": {"name": "r²SCAN", "program": "The DFT code and BoltzTraP2 26.3.1", "known_error": "In our tests on 28 metals, its plasma frequencies missed the measured ones by 13% in the median and were mostly too high, most of all in the magnets Fe and FeSn, at 1.7 and 2.6 times the measured."}, "notes": ["BoltzTraP2 interpolated the bands from 140 irreducible k-points. The sums over the Fermi surface are at 300 K, without spin–orbit coupling. The plasma frequency is Drude's, unscreened. All electrons are taken to have one mean free path λ, which isn't calculated. Correlations that make electrons heavier are left out."], "structure": {"cell": {"a": 4.072}, "sites": [["Zr", "1a", 0, 0, 0], ["Ru", "3c", 0, 0.5, 0.5], ["C", "1b", 0.5, 0.5, 0.5]], "relaxed_in": "r²SCAN", "starting_structure": "a calculated one from the Materials Project"}, "values": {"plasma_frequency_eV": 4.18, "rms_fermi_velocity_1e5_m_per_s": 5.75, "resistivity_times_mean_free_path_1e-16_ohm_m2": 16.4}, "ground_state": {"method": "r²SCAN", "program": "dft", "energy_above_hull_meV_per_atom": 30, "magnetic_order": "none"}, "run_times": {"this_property": ["r²SCAN single point with band energies, 3 runs (5 atoms, 686 k-points): from 4 s (bands at 55 k-points) to 9 s (bands at 140 k-points) on 4 vCPUs, summing to 20 s.", "BoltzTraP2, band interpolation and Boltzmann transport, 2 runs (5 atoms, 4 bands): 5 s (140 irreducible k-points) and 6 s (55 irreducible k-points) on 4 vCPUs (AMD EPYC).", "Together these used 2.1 vCPU-minutes."]}}